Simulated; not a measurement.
{"formula": "MgAu2F8", "space_group": "C2/m", "property": "band gap", "method": {"name": "HSE06, without phonons or spin–orbit coupling, but for the values that name the coupling", "program": "dft", "known_error": "In our one test on a compound with trivalent Cu, Ag or Au, the mixed-valent AgO, HSE06's gap was a few tenths of an eV narrower than the measured one, though it often overstates other metals' gaps between d levels."}, "notes": ["If this gap lies between the filled and the empty d levels of Au, excitations within that shell can absorb light far below it.", "The change that spin–orbit coupling makes to the gap is from HSE06 made self-consistent with it.", "Coordinates of k are in the reciprocal axes of the conventional cell."], "values": {"band_gap_eV": 3.68, "gap_type": "indirect", "valence_top_at": "zone-boundary point k = (0.5, 0.5, −0.5)", "conduction_bottom_at": "zone-boundary point k = (1, 0, −0.5)", "least_direct_gap_eV": 3.76, "least_direct_gap_at": "zone-boundary point k = (1, 0, −0.5)", "band_gap_with_spin_orbit_eV": 3.63, "least_direct_gap_with_spin_orbit_eV": 3.69}, "structure": {"cell": {"a": 8.841, "b": 6.432, "c": 5.321, "beta": 102.71}, "sites": [["Mg", "2a", 0, 0, 0], ["Au", "4i", 0.3515, 0, 0.7438], ["F", "4i", 0.1317, 0, 0.7485], ["F", "4i", 0.4323, 0, 0.2565], ["F", "8j", 0.1427, 0.1983, 0.2373]], "relaxed_in": "r²SCAN+rVV10", "starting_structure": "a calculated one from the Alexandria database"}, "ground_state": {"method": "r²SCAN+rVV10", "program": "dft", "energy_above_hull_meV_per_atom": 21, "band_gap_eV": 2.09, "band_gap_with_spin_orbit_eV": 2.01, "magnetic_order": "none"}, "notes_on_the_results": {"notes": ["In hindsight, the test on AgO probably shows no error of HSE06's.", "The remaining notes are on the crystal's structure and ground state.", "The crystal lies 21 meV per atom above another structure of this formula, a measured one (COD 1510402) in space group P2_1/c."]}, "run_times": {"this_property": ["HSE06 single point with band energies, 2 runs (11 atoms): 14 s (36 k-points, bands at 2 k-points) and 19 s (75 k-points, bands at 6 k-points) on 16 vCPUs (AMD EPYC).", "HSE06+SOC single point with band energies (11 atoms, 36 k-points, bands at 2 k-points): 91 s on 16 vCPUs (AMD EPYC).", "Together these used 33 vCPU-minutes."]}}